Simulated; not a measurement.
{"formula": "BaLaAgSe2S", "space_group": "Cmcm", "property": "point defect", "of": {"defect": "F on Se's site"}, "method": {"name": "DD-RSH-CAM supercell at one k-point, with the atoms held where r²SCAN+rVV10 left them after a search in PBEsol, and corrected for its size", "program": "VASP 6.6.1, with our DFT code for the band gap and the permittivities, and pydefect 0.10.1 for the correction", "known_error": "Seventeen donors' levels were 0.19 eV from measured ones on average, but the six deeper than 0.1 eV were 0.4 off and the worst 1.7."}, "notes": ["Charges from +1 to −1 were calculated, in a supercell of 48 atoms whose images lie 9.6 Å apart. There, at one mean-value k-point, away from Γ, VASP relaxed twelve defect structures with PBEsol, and then, with r²SCAN+rVV10, the best at each charge that the defect held. A relaxation stops, often at its first step in the second functional, once it is predicted to gain under 4 meV more in the first or 8 meV in the second, and that gain is counted. One that runs out of steps may have up to 50 meV left. The size correction (after Kumagai and Oba) uses a static permittivity of 12.4 to 15.5 by axis.", "Only the nearest neighbours are listed, so longer bonds may be left out.", "The remaining notes are on the crystal's structure and ground state.", "r²SCAN+rVV10 puts Cu's and Ag's filled d levels too high, so such a compound's gap is typically 0.6 to 1.1 eV too narrow, and can close."], "caution": "Some of these results are doubtful; see the notes after them.", "structure": {"cell": {"a": 4.343, "b": 14.02, "c": 10.804}, "sites": [["Ag", "4c", 0, 0.4732, 0.25], ["Ba", "4c", 0, 0.7399, 0.25], ["La", "4a", 0, 0, 0], ["Se", "8f", 0, 0.3567, 0.0588], ["S", "4c", 0, 0.0755, 0.25]], "relaxed_in": "r²SCAN+rVV10", "starting_structure": "a calculated one from the Open Quantum Materials Database"}, "values": {"host_band_gap_eV": 2.61, "stable_charges": [1, 0, -1], "transition_levels": [{"charges": "+1/0", "above_valence_band_eV": 2.56, "below_conduction_band_eV": 0.05, "kind": "shallow donor"}, {"charges": "0/-1", "above_valence_band_eV": 2.58, "below_conduction_band_eV": 0.03}]}, "ground_state": {"method": "r²SCAN+rVV10", "program": "our DFT code", "energy_above_hull_meV_per_atom": 0, "magnetic_order": "none"}, "notes_on_the_results": {"notes": ["VASP then ran DD-RSH-CAM on three of the defect's structures and on the perfect cell, with the atoms held. Those are the states that were stable in r²SCAN or might become so, and the hybrid hasn't tested any other charge. The valence-band top is the perfect cell's highest level, moved by r²SCAN's step from its k-point to the true top, and the gap of 2.6 eV is DD-RSH-CAM's by our DFT code. DD-RSH-CAM's share of exact exchange falls from 100% at short range to 16% at long range, which is the inverse of the crystal's electronic permittivity, and is half way between at 0.4 Å.", "As the Fermi level rises through the gap, the defect's charge goes from +1 to 0, then −1. (+1/0) is shallow: no deeper state of its electron was found, and a hydrogen-like model with a calculated band mass of 0.68 free-electron masses binds it by roughly 0.046 eV. (0/−1) lies 2.58 eV above the valence-band top and 0.03 eV below the conduction-band bottom.", "Counting from the valence-band top, the study from r²SCAN+rVV10's energies, in HSE06's gap of 2.3 eV, has (+1/−1) at 2.13 eV. That puts (+1/−1) 0.18 eV below HSE06's conduction-band bottom.", "At a charge of +1, it has 2 La at 2.43 Å and 1 Ag at 2.68 Å, where Se had 1 Ag at 2.63 Å, 2 La at 3.03 Å and 3 Ba at 3.41 to 3.60 Å (of which 3 Ba are now 3.96 to 4.14 Å away), and lies 0.9 Å off the site. At a charge of −1, it has 2 La at 2.47 Å, 1 Ba at 2.70 Å and 1 Ag at 2.85 Å, where Se had 1 Ag at 2.63 Å, 2 La at 3.03 Å and 3 Ba at 3.41 to 3.60 Å (of which 1 Ag is now 3.20 Å away and 2 Ba are now 4.63 Å away), and lies 1.4 Å off the site.", "Much of the conduction-band bottom lies on La, whose 4f levels r²SCAN+rVV10 misplaces, so the defect's levels are less sure than usual.", "A shallow level's depth isn't the hybrid's own, since the model takes its mass and permittivity from the study in r²SCAN. The level (0/−1) lies so near the conduction-band bottom that the charge −1 may not be stable."]}, "run_times": {"this_property": ["Our DFT code, r²SCAN DFPT permittivity and Born charges with their ground state (12 atoms, 48 k-points, further k-points of its own for the field's response): 38 s on 16 vCPUs (AMD EPYC).", "Our DFT code, RPA@r²SCAN dielectric matrix at one q-point with its ground state (12 atoms, 3 k-points, 1,372 empty bands, 150 eV screening cutoff): 59 s on 16 vCPUs (Intel Xeon).", "Our DFT code, DD-RSH-CAM single point (12 atoms, 48 k-points): 2.3 min on 16 vCPUs (AMD EPYC).", "Our DFT code, DD-RSH-CAM's screened stand-in single point with band energies (12 atoms, 48 k-points, bands at 2 k-points): 2.0 min on 16 vCPUs (AMD EPYC).", "Our DFT code, r²SCAN single point, 2 runs (12 atoms): 12 s (48 k-points) and 18 s (144 k-points) on 4 vCPUs (AMD EPYC).", "Our DFT code, r²SCAN single point with band energies (12 atoms, 48 k-points, bands at 52 k-points): 10 s on 16 vCPUs (AMD EPYC).", "Our DFT code, r²SCAN single point with band energies, 2 runs (12 atoms, 48 k-points): 13 s (bands at 16 k-points) and 14 s (bands at 8 k-points) on 4 vCPUs (AMD EPYC).", "Our DFT code, HSE06 single point with band energies (12 atoms, 48 k-points, bands at 2 k-points): 4.6 min on 16 vCPUs (Intel Xeon).", "Our DFT code, r²SCAN single point with band energies (12 atoms, 81 k-points, bands at 4 k-points): 21 s on 4 vCPUs (Intel Xeon).", "Our DFT code, r²SCAN DFPT Γ-point phonons, permittivity and Born charges with their ground state (12 atoms, 48 k-points, further k-points of its own for the field's response): 55 s on 16 vCPUs (AMD EPYC).", "pydefect, finite-size charge corrections, 13 runs: 2 to 3 s each on 4 vCPUs, summing to 28 s.", "Its runs, timed or not, include those on the perfect crystal, and the semilocal search for the defect's structures."]}}